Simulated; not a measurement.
{"formula": "Ti4Co5Al", "space_group": "P4/mmm", "property": "optical response and colour of a metal", "method": {"name": "r²SCAN", "program": "dft", "known_error": "In our tests on 21 metals, its reflectance near 633 nm missed the measured one by 4 percentage points in the median, but by 19 to 28 in copper, TiN and AuAl₂, and in an earlier test by 38 in VN."}, "notes": ["The spectrum is that of independent particles, without local fields or spin–orbit coupling. The free electrons' damping isn't calculated, but taken as 0.1 eV. The transitions between bands are smeared by 0.1 eV, and their lifetimes, which would smooth peaks and dips, are left out.", "A reflectance is a flat surface's at normal incidence, and the colour is that of its mirror reflection in daylight. They and ε are means over polarisations. The film is free-standing and has that mean ε, and the sunlight is AM1.5G. The sphere is far smaller than the wavelength, and a value for a range is a mean over photon energy.", "These are the figures of the magnetic order that is given, and can change much with that order. The plasma energy and colour can be far off if the moments are false.", "The lowest plasmon is taken as the first energy at which ε₁ rises through zero with an ε₂ under 2, or under 5 if that zero is sharp. The strongest peak of energy loss can lie far higher. Over 8 eV ε₁ often grazes zero, so the plasmon can be many eV wide, and another zero could have counted. Its energy hasn't been tested against measurement.", "The remaining notes are on the crystal's structure and ground state.", "r²SCAN puts the magnetic metals Cr, Fe and Co too low in energy beside many of their compounds, so one that has been made can seem unstable, most of all where that element is among its competing phases.", "r²SCAN can give a metal moments that are too large, or that the real one lacks, and can choose the wrong order."], "values": {"unscreened_plasma_energy_of_free_electrons_eV": 3.83, "least_unscreened_plasma_energy_over_polarisations_eV": 3.21, "polarisation_of_plasmon_and_onset": "across c", "lowest_plasmon_eV": 16.37, "interband_onset_eV": null, "reflectance_percent": {"450 nm": 53, "550 nm": 50, "633 nm": 49, "650 nm": 49}, "permittivity_at_633_nm": {"ε1": 14, "ε2": 20}, "interband_ε2": {"0.5 eV": 47, "0.75 eV": 20, "1 eV": 10, "1.25 eV": 12, "1.5 eV": 14, "2 eV": 20, "3 eV": 26, "5 eV": 10}, "colour_CIELAB": {"L*": 76, "a*": 0, "b*": -3, "C*": 3}, "sunlight_absorbed_by_an_opaque_piece_percent": 49, "daylight_through_a_10_nm_film_percent": 19, "width_of_hyperbolic_range_eV": 0.0, "absorption_of_a_small_sphere_in_water_um2_per_um3": {"400 to 700 nm": 7.9, "700 to 1350 nm": 5.5}, "mean_interband_ε2_from_800_to_2500_nm": 18}, "structure": {"cell": {"a": 2.963, "c": 14.775}, "sites": [["Ti", "2g", 0, 0, 0.1022], ["Ti", "2g", 0, 0, 0.3066], ["Co", "1c", 0.5, 0.5, 0], ["Co", "2h", 0.5, 0.5, 0.2033], ["Co", "2h", 0.5, 0.5, 0.4019], ["Al", "1b", 0, 0, 0.5]], "relaxed_in": "r²SCAN", "starting_structure": "a calculated one from the Alexandria database"}, "ground_state": {"method": "r²SCAN", "program": "dft", "energy_above_hull_meV_per_atom": 43, "magnetic_order": "ferromagnetic"}, "notes_on_the_results": {"notes": ["The free electrons' plasma energy is 3.83 eV (4.1 across c and 3.2 along c). The plasmon is given for light polarised across c, where the crystal conducts best. That polarisation's ε₁ first rises through zero at 0.99 eV, but with an ε₂ of 9.7 that is too damped to count as a plasmon. The lowest zero that is sharp, or has little loss, is the plasmon at 16.37 eV.", "Up to 8 eV, the mean ε₂ of the transitions between bands has a local peak of 26 at 3.0 eV. For light polarised across c, the ε₂ of the transitions between bands is already over 1 at 0.3 eV, the lowest energy that is looked at, so no onset is given. A clear window, in which it stays under 1 just above the plasmon, is looked for only where the plasmon lies under 5 eV.", "Between 0.5 and 5 eV, a small sphere of it in water absorbs with its most prominent peak at 0.97 eV, where its cross-section for each volume is 8.8 μm² per μm³ and ε is −1.6 + 9.9i for the polarisation that absorbs most. By 5 eV that cross-section has risen further, to 51. The sphere's plasmon needs ε₁ near −3.5 and a small ε₂.", "From 3.48 eV to 3.65 eV, ε₁ is negative for one polarisation and positive for another, and that is the widest of several such stretches. But to count as hyperbolic it has to be larger in size than ε₂ in both, and no such range is 0.05 eV wide. Within that stretch it comes nearest at 3.56 eV, where ε is −3.0 + 21i across c and 0.77 + 21i along c."]}, "run_times": {"this_property": ["r²SCAN single point with independent-particle optics (10 atoms, 676 k-points, 338-point k-mesh for the optics, 160 bands, k·p interpolation between the k-points, spin-polarised): 3.0 min on 4 vCPUs (AMD EPYC)."]}}